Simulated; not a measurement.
{"formula": "SrAu2F8", "space_group": "I422", "property": "orbital make-up of the electronic states", "method": {"name": "r²SCAN, with Löwdin's projections of the states", "program": "our DFT code", "known_error": "In our tests on 61 crystals, our DFT code and VASP agreed within 0.05 eV on a centre and 1 point on a share nine times in ten, but another choice of orbitals often changes a share by 10 to 60% of itself, and typically moves a centre by 0.1 eV, or by 0.3 for an early metal's d and 0.7 for a metal's p."}, "notes": ["Our DFT code projects the states on free atoms' orbitals, made orthogonal by Löwdin's method, and our own script averages over energy, so counts and shares are approximate.", "A shell's centre is the mean energy of the middle 80% of its filled states, over all its element's atoms, and its marks are the means around their 10% and 90% points. Its count includes its share of the bonds, so a formally empty shell has one too.", "What a shell has below the lowest energy that is counted, as in the 2s bands of N, O and F, is left out, so its count can be short.", "Energies are from the valence-band top, and states are counted down to −12 eV. A shell may have gaps between its marks, so its centre is a mean and needn't be a level. Weight in a distant band can pull a mark far out, and the centre too.", "The shares of the highest filled and the lowest empty state are means over any states that are degenerate with them. Those within 0.3 eV can differ, since a flatter band nearby can outweigh that state.", "The rest of the states lies in shells that aren't named, such as most elements' outer s, or in no orbital, as between the atoms. Most metals' empty p shells aren't projected on, so their neighbours' counts and shares take in part of that weight.", "The empty d shell of Sr is projected on for the shares, and not for the counts.", "The d shell of Sr is wide enough to take in part of the neighbours' states, so its weight in the filled states can be too high.", "These states are calculated without spin–orbit coupling, which would split Au 5d.", "The remaining notes are on the crystal's structure and ground state.", "In our tests on compounds of Rh, Ir, Pd, Pt or Au with oxygen or a halogen, the gap in r²SCAN was typically 30 to 50% narrower than HSE06's, which may itself be too wide."], "caution": "The crystal's structure or ground state is in some doubt; see the notes after the results.", "structure": {"cell": {"a": 5.729, "c": 11.086}, "sites": [["Sr", "2a", 0, 0, 0], ["Au", "4d", 0, 0.5, 0.25], ["F", "16k", 0.164, 0.3244, 0.8726]], "relaxed_in": "r²SCAN", "starting_structure": "a calculated one, made by putting other elements into a structure from the Materials Project or the Crystallography Open Database and relaxing it with the learned potential PET-OMat"}, "values": {"filled_shells": {"Au 5d": {"electrons_per_atom": 8.6, "centre_eV": -2.69, "lower_mark_eV": -5.8, "upper_mark_eV": -0.4}, "F 2p": {"electrons_per_atom": 5.6, "centre_eV": -2.8, "lower_mark_eV": -5.3, "upper_mark_eV": -0.7}}, "shares_within_0.3_eV_of_the_valence_band_top_percent": {"F 2p": 52, "Au 5d": 45, "the rest": 3}, "shares_within_0.3_eV_of_the_conduction_band_bottom_percent": {"Au 5d": 50, "F 2p": 44, "Sr 4d": 1, "the rest": 4}, "shares_of_the_highest_filled_state_percent": {"F 2p": 54, "Au 5d": 43, "the rest": 3}, "shares_of_the_lowest_empty_state_percent": {"Au 5d": 50, "F 2p": 41, "Sr 4d": 3, "the rest": 6}}, "ground_state": {"method": "r²SCAN", "program": "our DFT code", "energy_above_hull_meV_per_atom": 7, "magnetic_order": "none"}, "notes_on_the_results": {"notes": ["The remaining notes are on the crystal's structure and ground state.", "The crystal lies 7 meV per atom above another structure of this formula, one built by analogy with a form of BaAu₂F₈, in space group I-4."]}, "run_times": {"this_property": ["Our DFT code, r²SCAN single point with density of states, 2 runs (11 atoms, 5×5×5 k-mesh, 11×11×11 k-mesh for the density of states): 18 to 19 s each on 16 vCPUs (AMD EPYC).", "Of these, the runs added for the analysis of the shells (methods run: r²SCAN) used 5.1 vCPU-minutes.", "Of these, the runs added for the analysis of the band edges (methods run: r²SCAN) used 4.8 vCPU-minutes.", "A calculation may also rest on runs that weren't added for it."]}}